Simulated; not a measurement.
{"reaction": "SiF(OH)3 → SiF(OH)2 + OH", "what": "Loss of OH from fluorotrihydroxysilane as a radical, in the gas", "ligands": {"OH": "hydroxo"}, "about": "Each species is calculated as one uncharged molecule in vacuum, in its lowest form found, whatever its form in a real solid, liquid or vapour. Molecules are chosen to fill series, and some have never been made.", "series": ["Loss of OH from MF(OH)3 as a radical, in the gas", "Loss of X from SiFX3 as a radical, in the gas", "Loss of OH from Si(OH)3Z as a radical, in the gas", "Loss of OH from Si(OH)ₙF₄₋ₙ as a radical, in the gas"], "method": {"program": "The DFT code, in Gaussian basis sets, with all electrons and scalar relativity (X2C).", "structures": "Shapes, conformers and spins were searched with the learned potential OrbMol-v2. The lowest few of each spin were then relaxed in PBE0-D3(BJ), which also gave the harmonic vibrations. That used x2c-TZVPPall on C and H, and the energies' basis on other atoms.", "energies": "Single points on those structures, each with a search for lower electronic states, in x2c-TZVPPall (quadruple zeta from K on) with added diffuse functions, and with no counterpoise correction. Open shells are unrestricted, and so is a singlet where that lowers it. Each species has the spin that is lowest in ωB97M-V, which is the main method. ωB97M(2) is a double hybrid.", "CCSD(T)": "On restricted Hartree–Fock orbitals, in x2c-TZVPPall, plus MP2's change on going to x2c-QZVPPall with added diffuse functions. Hf to Hg instead have cc-pwCVTZ-PP and cc-pwCVQZ-PP, with core potentials. The valence is correlated, with any shells just under it, and the rest is frozen. It isn't extrapolated to a complete basis.", "thermal_terms": "An ideal gas at 1 bar, of rigid rotors with PBE0-D3(BJ)'s unscaled harmonic vibrations. The entropy of modes under about 100 cm⁻¹ is damped by Grimme's formula. Only one conformer counts, so entropies and free energies of floppy molecules are rough. All the methods share these terms, and the spin–orbit shift.", "charges_and_bond_orders": "Intrinsic charges and spin populations come from the DFT code's own form of intrinsic atomic orbitals, and bond orders are Wiberg–Mayer indices in similar orbitals.", "spin_orbit_coupling": "Only degenerate radicals' first-order lowering is counted, from their PBE0 orbitals, or for a free atom from the DFT code's built-in PBE atom."}, "check_against_measurements": "This reaction counts as unchecked, as the check had too few cases like it. On 36 measured main-group bond enthalpies (nearly all to H, halogens or alkyls, and none of them to Ga or In), ωB97M-V is off by a mean of 10 kJ/mol (3.1%), and passes the marks that were set beforehand.", "check_of_the_search": "Of 139 random reactions that were searched again, with 2.5 times the effort and other random starts, 0 of 263 species and 2 of 32 saddles came out over 4 kJ/mol lower. The largest fall in a barrier was 41 kJ/mol (13%). The reaction enthalpies moved by a mean of 0.1 kJ/mol (0.04%). That leaves out 1 whose repeat hadn't ended.", "products_less_reactants": {"enthalpy_at_298_K_kJ_per_mol": {"ωB97M-V": 577.4, "PBE0-D3(BJ)": 550.4, "r²SCAN-D4": 549.3, "ωB97M(2)": 575.5, "CCSD(T)": 578.0}, "agreement": "The 5 values agree on its sign. They span 29 kJ/mol, or 5% of ωB97M-V's.", "its_parts_kJ_per_mol": {"ωB97M-V electronic energy": 591.0, "spin–orbit shift": -0.8, "PBE0-D3(BJ) zero-point energy": -18.5, "heating to 298 K": 5.8}, "PBE0-D3(BJ)_entropy_at_298_K_J_per_mol_K": 164, "ωB97M-V_Gibbs_energy_at_1_bar_kJ_per_mol": {"298 K": 529, "500 K": 495, "700 K": 463}, "D3(BJ)_dispersion's_part_of_PBE0's_value_kJ_per_mol": 3.2}, "the_broken_bond_in_PBE0-D3(BJ)": {"ligand": "OH", "distances_Å": {"Si–O": 1.627}, "bond_order": 0.79, "relaxed_force_constant_N_per_m": 504, "ligand's_intrinsic_charge_e": -0.46, "ligand's_Bader_charge_e": -0.82, "electronic_energy_to_part_the_unrelaxed_fragments_kJ_per_mol": 565, "their_relaxation_afterwards_kJ_per_mol": {"the rest": -1, "the ligand": -1}}, "ceilings_on_the_rate": {"method": "A rough ceiling, as no path was searched: the equilibrium constant, times the rate at which the two products would rejoin if every collision of hard spheres 5 Å across did so, and at most kT/h. A barrier to rejoining, a change of spin or the need to line up makes the real rate lower, perhaps by powers of ten. It's the forward rate alone, in the high-pressure limit, so a small molecule at a reactor's pressure can be far slower, and a surface far faster. The rates aren't checked against measurements, and an error of 10 kJ/mol changes one 8-fold at 300 °C. The methods share their entropies, whose error can be tenfold too, and isn't in the spread.", "200 °C": {"log10_of_the_rate_per_s": {"ωB97M-V": -45.2, "PBE0-D3(BJ)": -42.2, "r²SCAN-D4": -42.1, "ωB97M(2)": -45.0, "CCSD(T)": -45.2}, "spread_across_methods_in_powers_of_ten": 3.2, "in_ωB97M-V": {"set_by": "the products' parting", "ΔH_kJ_per_mol": 578, "log10_of_the_prefactor_of_exp(−ΔH/RT)_per_s": 18.6}}, "300 °C": {"log10_of_the_rate_per_s": {"ωB97M-V": -34.1, "PBE0-D3(BJ)": -31.6, "r²SCAN-D4": -31.5, "ωB97M(2)": -33.9, "CCSD(T)": -34.1}, "spread_across_methods_in_powers_of_ten": 2.6, "in_ωB97M-V": {"set_by": "the products' parting", "ΔH_kJ_per_mol": 577, "log10_of_the_prefactor_of_exp(−ΔH/RT)_per_s": 18.5}}, "400 °C": {"log10_of_the_rate_per_s": {"ωB97M-V": -26.3, "PBE0-D3(BJ)": -24.2, "r²SCAN-D4": -24.1, "ωB97M(2)": -26.2, "CCSD(T)": -26.4}, "spread_across_methods_in_powers_of_ten": 2.2, "in_ωB97M-V": {"set_by": "the products' parting", "ΔH_kJ_per_mol": 577, "log10_of_the_prefactor_of_exp(−ΔH/RT)_per_s": 18.4}}}, "species": [{"species": "SiF(OH)3", "name": "fluorotrihydroxysilane", "formula": "H3FO3Si", "spin": "singlet", "starts_relaxed": {"by the learned potential": 32, "by DFT, until clearly higher": 5}, "in_PBE0-D3(BJ)": {"bonds_to_the_centre": [{"ligand": "F", "count": 1, "distances_Å": {"Si–F": 1.584}, "bond_order": 0.65, "relaxed_force_constant_N_per_m": 547, "ligand's_intrinsic_charge_e": -0.56}, {"ligand": "OH", "count": 3, "distances_Å": {"Si–O": 1.627}, "bond_order": 0.79, "relaxed_force_constant_N_per_m": 504, "ligand's_intrinsic_charge_e": -0.46}], "angles_degrees": {"F–Si–O": [104, 108, 112], "O–Si–O": [107, 109, 115]}, "centre's_charge_e": {"intrinsic": 1.92, "Bader": 3.29}, "dipole_moment_D": 2.11, "highest_filled_level_eV": -9.53, "orbital_gap_eV": 8.94, "zero_point_energy_kJ_per_mol": 122.2, "entropy_at_298_K_J_per_mol_K": 337, "strongest_harmonic_infrared_bands_[cm⁻¹,km/mol]": [[818, 155], [831, 336], [958, 192], [1011, 452], [3945, 229]], "atoms_Å": "Si 0.000 0.000 0.000; F -1.265 -0.953 0.041; O 0.222 0.627 1.485; H -0.533 0.993 1.943; O -0.350 1.074 -1.160; H 0.359 1.624 -1.488; O 1.356 -0.795 -0.392; H 1.833 -1.234 0.310"}}, {"species": "SiF(OH)2", "name": "fluorodihydroxosilicon", "formula": "H2FO2Si", "spin": "doublet", "⟨S²⟩_in_ωB97M-V": 0.751, "starts_relaxed": {"by the learned potential": 32, "by DFT, until clearly higher": 5}, "in_PBE0-D3(BJ)": {"bonds_to_the_centre": [{"ligand": "F", "count": 1, "distances_Å": {"Si–F": 1.593}, "bond_order": 0.69, "relaxed_force_constant_N_per_m": 515, "ligand's_intrinsic_charge_e": -0.56}, {"ligand": "OH", "count": 2, "distances_Å": {"Si–O": 1.638}, "bond_order": 0.86, "relaxed_force_constant_N_per_m": 465, "ligand's_intrinsic_charge_e": -0.45}], "angles_degrees": {"F–Si–O": [105, 111], "O–Si–O": [108]}, "centre's_charge_e": {"intrinsic": 1.44, "Bader": 2.48}, "centre's_intrinsic_spin_population": 0.76, "dipole_moment_D": 2.53, "highest_filled_level_eV": -6.5, "orbital_gap_eV": 4.07, "zero_point_energy_kJ_per_mol": 81.1, "entropy_at_298_K_J_per_mol_K": 317, "strongest_harmonic_infrared_bands_[cm⁻¹,km/mol]": [[795, 208], [807, 226], [941, 178], [961, 109], [3929, 233]], "atoms_Å": "Si 0.000 0.000 0.000; F 0.337 -1.439 0.595; O 1.302 0.652 -0.752; H 1.558 0.289 -1.600; O -0.353 0.924 1.295; H -0.412 1.870 1.160"}}, {"species": "OH", "name": "hydroxyl radical", "formula": "HO", "smiles": "[OH]", "spin": "doublet", "⟨S²⟩_in_ωB97M-V": 0.753}], "run_times": ["search over shapes, conformers and spins, with the learned potential OrbMol-v2, 3 runs (2 to 8 atoms): 14 to 35 s each on 4 vCPUs (AMD EPYC, Intel Xeon).", "PBE0-D3(BJ) relaxations and vibrations, in the DFT code, 3 runs (2 to 8 atoms): 5 to 129 s each on 4 vCPUs (AMD EPYC).", "single points in four functionals, with PBE0's charges and bond orders, in the DFT code, 3 runs (2 to 8 atoms): 8 to 46 s each on 4 vCPUs (AMD EPYC).", "CCSD(T) in a triple-zeta basis, and MP2 in a quadruple-zeta one, in the DFT code, 2 runs (6 to 8 atoms): 22 to 27 s each on 8 vCPUs (AMD EPYC).", "CCSD(T) in a triple-zeta basis, and MP2 in a quadruple-zeta one, in the DFT code (2 atoms): 3 s on 4 vCPUs (AMD EPYC).", "PBE0-D3(BJ) single points of the two unrelaxed fragments, in the DFT code (6 atoms): 6 s on 4 vCPUs (AMD EPYC)."]}